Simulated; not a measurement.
{"formula": "La2Au3Ga2", "space_group": "Cmcm", "property": "orbital make-up of the electronic states", "method": {"name": "r²SCAN, with Löwdin's projections of the states", "program": "our DFT code", "known_error": "In our tests on 61 crystals, our DFT code and VASP agreed within 0.05 eV on a centre and 1 point on a share nine times in ten, but another choice of orbitals often changes a share by 10 to 60% of itself, and typically moves a centre by 0.1 eV, or by 0.3 for an early metal's d and 0.7 for a metal's p."}, "notes": ["Our DFT code projects the states on free atoms' orbitals, made orthogonal by Löwdin's method, and our own script averages over energy, so counts and shares are approximate.", "A shell's centre is the mean energy of the middle 80% of its filled states, over all its element's atoms, and its marks are the means around their 10% and 90% points. Its count includes its share of the bonds, so a formally empty shell has one too.", "Energies are from the Fermi level, and states are counted down to −12 eV, or −17 for La 5d, Ga 4s and Ga 4p. A shell may have gaps between its marks, so its centre is a mean and needn't be a level. Weight in a distant band can pull a mark far out, and the centre too.", "Densities of states are of both spins, and are converged to about 5%, except beside narrow peaks and in dips. Those at the Fermi level are averaged over about 0.1 eV, so beside a steep edge they take in its tail.", "The rest of the states lies in shells that aren't named, such as most elements' outer s, or in no orbital, as between the atoms. Most metals' empty p shells aren't projected on, so their neighbours' counts and shares take in part of that weight.", "The d shell of La is wide enough to take in part of the neighbours' states, so its weight in the filled states and at the Fermi level can be too high.", "The f shell of La is empty in the free atom, so its count is mixed in from other states, and its weight in the filled states and at the Fermi level depends much on the projection.", "These states are calculated without spin–orbit coupling, which would split Au 5d."], "values": {"filled_shells": {"La 5d": {"electrons_per_atom": 2.2, "centre_eV": -2.74, "lower_mark_eV": -6.5, "upper_mark_eV": -0.3}, "La 4f": {"electrons_per_atom": 0.2, "centre_eV": -2.26, "lower_mark_eV": -5.5, "upper_mark_eV": -0.2}, "Au 5d": {"electrons_per_atom": 9.5, "centre_eV": -5.19, "lower_mark_eV": -6.2, "upper_mark_eV": -4.0}, "Ga 4s": {"electrons_per_atom": 1.2, "centre_eV": -6.46, "lower_mark_eV": -9.1, "upper_mark_eV": -1.9}, "Ga 4p": {"electrons_per_atom": 2.2, "centre_eV": -3.06, "lower_mark_eV": -6.9, "upper_mark_eV": -0.5}}, "states_at_the_fermi_level_per_eV_per_atom": 0.59, "mean_states_per_eV_per_atom_in_ranges_from_the_fermi_level": {"−1.5 to 0 eV": 0.47, "−0.3 to 0 eV": 0.49, "0 to 0.3 eV": 0.61, "0 to 1.5 eV": 0.64}, "shares_at_the_fermi_level_percent": {"La 5d": 46, "Ga 4p": 20, "La 4f": 6, "Au 5d": 5, "Ga 4s": 2, "the rest": 20}, "states_at_the_fermi_level_per_eV_per_atom_of_its_element": {"La 5d": 0.95, "La 4f": 0.13, "Au 5d": 0.075, "Ga 4s": 0.049, "Ga 4p": 0.41}}, "structure": {"cell": {"a": 4.324, "b": 20.191, "c": 7.29}, "sites": [["La", "4c", 0, 0.0587, 0.25], ["La", "4c", 0, 0.8417, 0.25], ["Au", "4c", 0, 0.2219, 0.25], ["Au", "8f", 0, 0.4355, 0.0557], ["Ga", "8f", 0, 0.3094, 0.5594]], "relaxed_in": "r²SCAN", "starting_structure": "a calculated one from the Alexandria database"}, "ground_state": {"method": "r²SCAN", "program": "our DFT code", "energy_above_hull_meV_per_atom": 59, "magnetic_order": "none"}, "notes_on_the_results": {"notes": ["Within 1.5 eV of the Fermi level the density of states, per eV and atom and averaged over about 0.1 eV, is highest (0.81) at the upper end of that range. Within 1.5 eV of the Fermi level it is lowest (0.34) at the lower end of that range."]}, "run_times": {"this_property": ["Our DFT code, r²SCAN single point with density of states (14 atoms, 405 k-points, 2,304-point k-mesh for the density of states): 2.4 min on 16 vCPUs (Intel Xeon)."]}}